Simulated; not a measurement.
{"formula": "SrAuIn6", "space_group": "P4/mmm", "property": "optical response and colour of a metal", "method": {"name": "r²SCAN", "program": "dft", "known_error": "In our tests on 21 metals, its reflectance near 633 nm missed the measured one by 4 percentage points in the median, but by 19 to 28 in copper, TiN and AuAl₂, and in an earlier test by 38 in VN."}, "notes": ["The spectrum is that of independent particles, without local fields or spin–orbit coupling. The free electrons' damping isn't calculated, but taken as 0.1 eV. The transitions between bands are smeared by 0.1 eV, and their lifetimes, which would smooth peaks and dips, are left out.", "A reflectance is a flat surface's at normal incidence, and the colour is that of its mirror reflection in daylight. They and ε are means over polarisations. The film is free-standing and has that mean ε, and the sunlight is AM1.5G. The sphere is far smaller than the wavelength, and a value for a range is a mean over photon energy.", "The lowest plasmon is taken as the first energy at which ε₁ rises through zero with an ε₂ under 2, or under 5 if that zero is sharp. The strongest peak of energy loss can lie far higher. Over 8 eV ε₁ often grazes zero, so the plasmon can be many eV wide, and another zero could have counted. Its energy hasn't been tested against measurement."], "structure": {"cell": {"a": 4.859, "c": 9.129}, "sites": [["Sr", "1a", 0, 0, 0], ["Au", "1b", 0, 0, 0.5], ["In", "2h", 0.5, 0.5, 0.151], ["In", "4i", 0, 0.5, 0.3314]], "relaxed_in": "r²SCAN", "starting_structure": "a calculated one from the Alexandria database"}, "values": {"unscreened_plasma_energy_of_free_electrons_eV": 5.14, "least_unscreened_plasma_energy_over_polarisations_eV": 4.02, "polarisation_of_plasmon_and_onset": "across c", "lowest_plasmon_eV": 11.0, "interband_onset_eV": null, "reflectance_percent": {"450 nm": 68, "550 nm": 63, "633 nm": 64, "650 nm": 65}, "permittivity_at_633_nm": {"ε1": -7.2, "ε2": 24}, "interband_ε2": {"0.5 eV": 58, "0.75 eV": 38, "1 eV": 32, "1.25 eV": 29, "1.5 eV": 30, "2 eV": 24, "3 eV": 14, "5 eV": 2.5}, "plasmonic_quality_−ε1/ε2_at_633_nm": 0.3, "colour_CIELAB": {"L*": 84, "a*": 1, "b*": -3, "C*": 4}, "sunlight_absorbed_by_an_opaque_piece_percent": 33, "daylight_through_a_10_nm_film_percent": 17, "width_of_hyperbolic_range_eV": 0.0, "absorption_of_a_small_sphere_in_water_um2_per_um3": {"400 to 700 nm": 11, "700 to 1350 nm": 4.3}, "mean_interband_ε2_from_800_to_2500_nm": 35}, "ground_state": {"method": "r²SCAN", "program": "dft", "energy_above_hull_meV_per_atom": 10, "magnetic_order": "none"}, "notes_on_the_results": {"notes": ["The free electrons' plasma energy is 5.14 eV (5.6 across c and 4.0 along c). The plasmon is given for light polarised across c, where the crystal conducts best. With the transitions between bands, the lowest plasmon lies at 11.00 eV, where that polarisation's ε₁ rises through zero and ε₂, with the free electrons' part, is 0.40.", "For light polarised across c, the ε₂ of the transitions between bands is already over 1 at 0.3 eV, the lowest energy that is looked at, so no onset is given. A clear window, in which it stays under 1 just above the plasmon, is looked for only where the plasmon lies under 5 eV.", "At 633 nm, by axis, ε is −12 + 22i across c and 2.3 + 28i along c. Depending on the polarisation, it reflects 67% across c and 58% along c, a contrast of 9 points.", "The absorption of a small sphere of it in water has no strong, clear peak between 0.5 and 5 eV, but rises to 169 μm² per μm³ by 5 eV. The sphere's plasmon needs ε₁ near −3.5 and a small ε₂.", "From 1.22 eV to 2.30 eV, ε₁ is negative for one polarisation and positive for another, and that is the widest of several such stretches. But to count as hyperbolic it has to be larger in size than ε₂ in both, and no such range is 0.05 eV wide. Within that stretch it comes nearest at 1.60 eV, where ε is −7.6 + 35i across c and 5.8 + 28i along c."]}, "run_times": {"this_property": ["r²SCAN single point with independent-particle optics (8 atoms, 294 k-points, 65 empty bands, k·p interpolation between the k-points): 26 min on 4 vCPUs (AMD EPYC)."]}}